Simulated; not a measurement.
{"material": "amorphous SiO₂/largely crystalline HfO₂ with an oxide layer of Al, at 3.6×10¹⁴ cations/cm²", "family": "thinner and thicker dipole layers between amorphous silica and largely crystalline hafnia", "design": {"dopant": "Al", "codopant": null, "share": 50, "cations": 4}, "added_cations_1e14_per_cm2": {"Al": 3.63}, "method": "Learned potentials made this structure. NEP89 quenched the two films, and PET-MAD relaxed them, and then, with every mass set to 25 u, melted the middle of the stack at 5000 K, held it at 3200 K for 4.5 ps, cooled it to 1400 K in 9 ps and then to 100 K, and relaxed it. r²SCAN at 500 eV (PAW, Γ point, dipole correction) then relaxed it for up to 12 steps, towards 0.12 eV/Å. Atoms tagged 0 stayed where the potentials put them, and those tagged 2 moved as one body. The undoped stacks' and crystalline oxides' values were calculated beforehand in the DFT code, with the same PAW files. A threshold shift is the vacuum step of a blank, which is the same stack with a layer of HfO₂, less this stack's. The blank's layer has as many cations as this one. What HSE06 adds to the blank is taken from a blank with eight. No cell was tested for whether bonds still join the silica to the hafnia.", "check_against_measurements": "At this dose the method failed its check. With La, Al and Y, mean shifts from the blank were 0.165 V off, where predicting no shift gives 0.166, though the three came out in the measured order. From the stack with no layer, which wasn't the check's zero, they were 0.05 V off. The measured values were interpolated or scaled from other doses, and the other elements and quantities are unchecked at this one. Measured with Al alone, in other stacks: +40 mV for each 10¹⁴/cm² (Suarez-Segovia et al., IEEE Electron Device Letters), and +0.12 V for 0.56 nm of its oxide (Zheng et al., IEEE Transactions on Electron Devices, 2022).", "limits": "There is no silicon channel, gate metal or fixed charge, and the layer was put at the interface by hand. The potentials have no explicit long-range electrostatics. PET-MAD's energies favour large dipoles more than r²SCAN's do, so it probably exaggerates differences between layers. The slab's free faces can set its gap. The melt's height is fixed by an assumed volume for each oxide, which the added thickness mostly repeats.", "note": "This is one small glass. Its step scatters from glass to glass by 0.6 to 1.2 V, depending on the layer, so only the mean of many is a prediction. A state's shares are as the DFT code divides it among the atoms, and another division would give other shares.", "zero_of_the_shifts": "The blank only adds HfO₂ to HfO₂, which should shift nothing, yet its vacuum step lies 0.21 ± 0.05 V from that of the stack with no layer, for an unknown cause. So the zero of these shifts is unsure by about that much, and those from the blank were mostly more negative than the measured ones.", "threshold_shift_of_all_cells_V": {"mean": 0.254, "standard_error": 0.081, "cells": 128, "mean_from_the_stack_with_no_layer": 0.468}, "r2SCAN": {"vacuum_step_hafnia_less_silica_eV": -1.06, "slab_gap_eV": 4.514, "highest_filled_state_shares": {"O": 0.95, "Si": 0.0, "Hf": 0.05, "Al": 0.0}, "lowest_empty_state_shares": {"O": 0.39, "Si": 0.0, "Hf": 0.6, "Al": 0.0}, "threshold_shift_V": -1.186, "largest_force_left_eV_per_angstrom": 0.098, "dopants": {"Al": {"effective_coordination_number": 3.78, "oxygen_bond_angstrom": 1.744, "share_of_its_oxygens_on_Si": 0.56, "share_of_its_oxygens_on_Hf": 0.44}}, "Si_O_Si_bridges": 42, "oxygens_on_one_Si": 12, "O_O_bonds": 0}, "structure_from_the_learned_potentials": {"cell_angstrom": [10.5, 10.5, 28.0], "elements": "O O O O Si Si O Si Si Si Si O O Si O O O O Si O O O Si O O O Si Si O Si Si Si Si O O O O Si O O O Si O Si O O O O Si O O O O O O Si Si O Si O O O O O Si O O O O Si O O Hf O O O O O O O O O O O O O O Hf O Hf O Hf O O Hf O O O O O Hf Hf O Hf O O O O O Hf O Hf Hf Hf O Hf O Hf O Hf O O O O O O Hf Hf Hf O Hf O O O Hf Hf Hf O O O O Hf Hf O Al O O O O O Al Al Al O", "tags": "1110011010111111010010010010010001010111011110111000001101001110101001011121111211222112221122121211212122222221122212121212111222121121211211121111111111", "positions_angstrom": [[10.409, 5.388, 14.054], [1.605, 4.283, 11.451], [1.779, 3.366, 13.985], [1.158, 9.436, 7.562], [10.282, 9.322, 8.368], [4.583, 1.344, 12.192], [1.681, 9.47, 14.787], [3.871, 9.848, 6.876], [9.135, 1.385, 13.97], [7.702, 5.45, 6.828], [4.702, 0.01, 9.562], [8.631, 6.608, 12.541], [0.806, 6.664, 10.306], [9.462, 6.622, 13.947], [3.832, 6.853, 11.045], [8.436, 2.241, 12.78], [6.388, 6.367, 6.629], [9.704, 2.52, 14.962], [8.786, 3.986, 9.221], [4.925, 8.612, 6.706], [10.262, 4.409, 9.607], [4.45, 1.598, 9.198], [5.206, 7.167, 7.389], [8.096, 0.883, 10.636], [5.641, 7.363, 8.954], [8.546, 9.056, 5.788], [7.31, 7.473, 12.163], [4.771, 2.083, 7.685], [7.656, 3.997, 6.093], [1.122, 5.084, 10.128], [1.164, 9.407, 5.95], [3.706, 4.853, 8.285], [9.131, 0.048, 6.191], [4.832, 4.975, 9.496], [3.899, 6.18, 7.349], [7.929, 3.49, 10.512], [9.299, 10.493, 7.821], [7.569, 2.19, 11.424], [6.827, 8.102, 13.63], [3.356, 2.394, 12.02], [9.624, 7.906, 7.908], [7.881, 9.882, 10.145], [3.741, 4.85, 12.888], [5.466, 7.846, 14.6], [6.319, 10.038, 9.368], [0.422, 7.996, 5.542], [1.146, 9.25, 12.048], [6.332, 6.454, 11.36], [5.188, 6.404, 10.206], [3.931, 3.467, 7.453], [6.352, 2.299, 7.552], [4.395, 0.877, 6.641], [0.125, 0.099, 5.485], [2.744, 9.601, 5.692], [8.537, 6.765, 15.274], [0.665, 9.529, 13.555], [9.46, 7.758, 6.272], [7.547, 8.784, 11.282], [7.792, 2.586, 6.899], [8.871, 6.288, 6.052], [4.364, 0.034, 11.161], [5.209, 9.222, 15.377], [9.802, 9.404, 16.6], [8.246, 1.367, 5.909], [3.51, 6.428, 12.641], [8.867, 2.793, 8.11], [10.354, 0.416, 13.477], [2.251, 5.004, 8.983], [7.91, 5.144, 8.433], [2.588, 3.688, 12.621], [3.472, 9.816, 8.464], [9.508, 9.391, 9.856], [1.896, 2.532, 17.176], [4.358, 7.438, 13.531], [1.488, 9.553, 22.512], [9.996, 8.27, 13.929], [8.074, 0.307, 14.582], [1.977, 6.8, 12.853], [5.978, 4.254, 16.826], [6.73, 6.054, 22.515], [5.672, 9.612, 18.478], [3.182, 4.288, 16.994], [1.802, 7.802, 20.696], [9.546, 9.558, 22.463], [9.542, 6.062, 22.47], [8.525, 9.442, 18.966], [5.665, 2.572, 18.718], [5.583, 0.805, 22.084], [4.333, 4.312, 20.502], [8.175, 6.058, 20.993], [5.701, 6.269, 18.328], [4.441, 7.903, 18.411], [4.333, 0.805, 20.497], [7.058, 4.307, 20.7], [7.166, 5.979, 16.835], [7.057, 0.806, 20.699], [3.225, 6.084, 18.878], [4.289, 6.065, 22.46], [8.464, 6.172, 18.612], [3.298, 0.654, 16.558], [5.587, 4.306, 22.087], [4.473, 0.826, 18.328], [7.057, 7.806, 20.702], [4.656, 4.414, 18.355], [1.806, 0.805, 20.695], [9.585, 0.806, 20.509], [9.544, 2.556, 22.464], [6.732, 9.556, 22.515], [1.803, 4.309, 20.69], [2.921, 9.554, 20.979], [4.29, 9.557, 22.452], [9.909, 0.636, 18.343], [1.672, 9.405, 16.802], [0.34, 0.804, 22.09], [9.584, 4.309, 20.51], [5.582, 7.806, 22.088], [0.693, 7.492, 16.754], [0.341, 4.305, 22.091], [8.417, 4.25, 16.827], [0.338, 7.803, 22.094], [3.14, 7.743, 16.908], [1.487, 6.051, 22.514], [7.441, 8.292, 16.883], [1.487, 2.558, 22.506], [5.754, 6.62, 15.566], [0.723, 4.244, 16.534], [7.114, 2.594, 17.3], [2.923, 6.056, 20.982], [8.173, 9.556, 20.991], [4.29, 2.557, 22.451], [9.748, 4.3, 18.344], [6.731, 2.556, 22.511], [5.714, 1.192, 16.582], [3.191, 9.62, 18.777], [8.175, 2.556, 20.99], [9.86, 7.826, 18.321], [2.922, 2.558, 20.977], [3.105, 2.394, 18.777], [0.842, 0.842, 16.885], [9.585, 7.803, 20.509], [0.508, 5.936, 18.659], [1.955, 5.998, 17.268], [8.457, 8.98, 15.268], [4.332, 7.805, 20.499], [1.377, 7.664, 11.525], [4.623, 0.9, 13.724], [0.416, 2.595, 18.539], [8.097, 0.741, 17.328], [0.58, 9.44, 18.694], [8.406, 2.699, 18.89], [4.691, 0.396, 15.354], [7.252, 9.761, 17.818], [0.294, 3.875, 14.777], [5.989, 2.067, 11.751]]}, "structure_after_r2SCAN": {"cell_angstrom": [10.5, 10.5, 28.0], "elements": "O O O O Si Si O Si Si Si Si O O Si O O O O Si O O O Si O O O Si Si O Si Si Si Si O O O O Si O O O Si O Si O O O O Si O O O O O O Si Si O Si O O O O O Si O O O O Si O O Hf O O O O O O O O O O O O O O Hf O Hf O Hf O O Hf O O O O O Hf Hf O Hf O O O O O Hf O Hf Hf Hf O Hf O Hf O Hf O O O O O O Hf Hf Hf O Hf O O O Hf Hf Hf O O O O Hf Hf O Al O O O O O Al Al Al O", "tags": "1110011010111111010010010010010001010111011110111000001101001110101001011121111211222112221122121211212122222221122212121212111222121121211211121111111111", "positions_angstrom": [[10.463, 5.24, 13.752], [1.665, 4.23, 11.415], [1.958, 3.313, 13.924], [1.158, 9.436, 7.562], [10.282, 9.322, 8.368], [4.669, 1.328, 12.093], [1.898, 9.503, 14.556], [3.871, 9.848, 6.876], [9.315, 1.308, 13.802], [7.702, 5.45, 6.828], [4.739, 0.003, 9.513], [8.692, 6.61, 12.347], [0.904, 6.649, 10.378], [9.64, 6.566, 13.677], [3.782, 6.927, 11.058], [8.556, 2.191, 12.671], [6.388, 6.367, 6.629], [9.909, 2.425, 14.799], [8.786, 3.986, 9.221], [4.925, 8.612, 6.706], [10.26, 4.423, 9.616], [4.45, 1.598, 9.198], [5.206, 7.167, 7.389], [8.107, 0.895, 10.517], [5.641, 7.363, 8.954], [8.546, 9.056, 5.788], [7.36, 7.482, 12.066], [4.771, 2.083, 7.685], [7.656, 3.997, 6.093], [1.132, 5.075, 10.137], [1.164, 9.407, 5.95], [3.706, 4.853, 8.285], [9.131, 0.048, 6.191], [4.802, 4.999, 9.522], [3.899, 6.18, 7.349], [7.935, 3.517, 10.504], [9.299, 10.493, 7.821], [7.628, 2.177, 11.36], [6.969, 8.121, 13.539], [3.43, 2.352, 11.884], [9.624, 7.906, 7.908], [7.891, 9.888, 10.053], [3.878, 4.79, 12.785], [5.655, 7.877, 14.546], [6.341, 10.047, 9.248], [0.422, 7.996, 5.542], [1.523, 9.195, 11.841], [6.283, 6.471, 11.368], [5.164, 6.432, 10.202], [3.931, 3.467, 7.453], [6.352, 2.299, 7.552], [4.395, 0.877, 6.641], [0.125, 0.099, 5.485], [2.744, 9.601, 5.692], [8.79, 6.758, 15.052], [0.91, 9.47, 13.296], [9.46, 7.758, 6.272], [7.497, 8.781, 11.157], [7.792, 2.586, 6.899], [8.871, 6.288, 6.052], [4.463, -0.012, 11.116], [5.343, 9.258, 15.278], [10.102, 9.438, 16.401], [8.246, 1.367, 5.909], [3.627, 6.37, 12.712], [8.867, 2.793, 8.11], [10.489, 0.305, 13.23], [2.251, 5.004, 8.983], [7.91, 5.144, 8.433], [2.699, 3.637, 12.528], [3.472, 9.816, 8.464], [9.525, 9.4, 9.849], [2.232, 2.575, 16.951], [4.528, 7.371, 13.528], [1.858, 9.614, 22.298], [10.26, 8.185, 13.654], [8.252, 0.245, 14.425], [2.107, 6.767, 12.908], [6.298, 4.303, 16.635], [7.1, 6.116, 22.3], [6.036, 9.672, 18.282], [3.489, 4.342, 16.768], [2.172, 7.864, 20.481], [9.915, 9.619, 22.248], [9.912, 6.123, 22.255], [8.876, 9.475, 18.741], [6.028, 2.624, 18.533], [5.952, 0.866, 21.869], [4.702, 4.374, 20.288], [8.544, 6.12, 20.779], [6.054, 6.303, 18.186], [4.8, 7.96, 18.186], [4.702, 0.867, 20.283], [7.428, 4.368, 20.485], [7.486, 6.018, 16.67], [7.427, 0.868, 20.484], [3.574, 6.138, 18.654], [4.658, 6.126, 22.246], [8.82, 6.236, 18.391], [3.587, 0.738, 16.402], [5.956, 4.368, 21.872], [4.819, 0.88, 18.147], [7.426, 7.868, 20.487], [4.973, 4.451, 18.145], [2.175, 0.866, 20.481], [9.954, 0.868, 20.294], [9.914, 2.618, 22.25], [7.101, 9.618, 22.301], [2.173, 4.37, 20.475], [3.29, 9.616, 20.765], [4.659, 9.619, 22.238], [10.246, 0.693, 18.126], [1.965, 9.449, 16.558], [0.71, 0.866, 21.876], [9.954, 4.37, 20.296], [5.952, 7.867, 21.873], [0.994, 7.525, 16.534], [0.71, 4.367, 21.876], [8.751, 4.298, 16.615], [0.708, 7.865, 21.879], [3.436, 7.798, 16.72], [1.856, 6.113, 22.299], [7.714, 8.354, 16.631], [1.857, 2.62, 22.292], [5.973, 6.672, 15.52], [0.984, 4.284, 16.332], [7.45, 2.645, 17.1], [3.293, 6.118, 20.767], [8.542, 9.618, 20.777], [4.66, 2.619, 22.237], [10.098, 4.35, 18.127], [7.101, 2.618, 22.296], [6.024, 1.253, 16.388], [3.565, 9.671, 18.589], [8.544, 2.618, 20.775], [10.234, 7.869, 18.147], [3.291, 2.619, 20.763], [3.468, 2.482, 18.553], [1.142, 0.892, 16.66], [9.955, 7.865, 20.295], [0.873, 5.983, 18.468], [2.286, 6.055, 17.058], [8.805, 8.951, 15.063], [4.702, 7.866, 20.285], [1.87, 7.59, 11.393], [4.741, 0.931, 13.622], [0.78, 2.649, 18.331], [8.423, 0.8, 17.145], [0.94, 9.499, 18.462], [8.768, 2.763, 18.673], [4.956, 0.452, 15.225], [7.603, 9.806, 17.597], [0.433, 3.839, 14.64], [6.055, 2.078, 11.676]]}, "run_times": ["melt and quench of 2 cells with the learned potential PET-MAD, 64 runs (154 atoms): 1,910 to 7,190 s each on 4 vCPUs (AMD EPYC, Intel Xeon).", "r²SCAN relaxation, 128 runs (154 atoms): 103 to 840 s each on 16 vCPUs (AMD EPYC, Intel Xeon).", "HSE06 single point, 4 runs (154 atoms): 361 to 595 s each on 16 vCPUs (AMD EPYC)."]}